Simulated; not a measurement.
{"formula": "InGaAs2", "space_group": "P-4m2", "property": "point defect", "of": {"defect": "As vacancy"}, "method": {"name": "DD-RSH-CAM supercell at one k-point, with the atoms held where r²SCAN+rVV10 left them after a search in PBEsol, and corrected for its size", "program": "VASP 6.6.1, with our DFT code for the band gap and the permittivities, and pydefect 0.10.1 for the correction", "known_error": "Seven anion vacancies' levels were 0.2 eV from measured ones on average."}, "notes": ["VASP then ran DD-RSH-CAM on four of the defect's structures and on the perfect cell, with the atoms held. Those are the states that were stable in r²SCAN or might become so, and the hybrid hasn't tested any other charge. The valence-band top is the perfect cell's highest level, moved by r²SCAN's step from its k-point to the true top, and the gap of 0.8 eV is DD-RSH-CAM's by our DFT code. DD-RSH-CAM's share of exact exchange falls from 100% at short range to 8% at long range, which is the inverse of the crystal's electronic permittivity, and is half way between at 0.4 Å.", "A shallow level's depth isn't the hybrid's own, since the model takes its mass and permittivity from the study in r²SCAN."], "caution": "Some of these results are doubtful; see the notes after them.", "structure": {"cell": {"a": 4.136, "c": 5.898}, "sites": [["In", "1a", 0, 0, 0], ["Ga", "1c", 0.5, 0.5, 0.5], ["As", "2g", 0, 0.5, 0.2702]], "relaxed_in": "r²SCAN+rVV10", "starting_structure": "a calculated one from the Materials Project"}, "values": {"host_band_gap_eV": 0.8, "stable_charges": [1, 0], "transition_levels": [{"charges": "+1/0", "above_valence_band_eV": 0.8, "below_conduction_band_eV": 0.0, "kind": "shallow donor"}]}, "ground_state": {"method": "r²SCAN+rVV10", "program": "our DFT code", "energy_above_hull_meV_per_atom": 23, "magnetic_order": "none"}, "notes_on_the_results": {"notes": ["Charges from +3 to −3 were calculated, in a supercell of 48 atoms whose images lie 11.0 Å apart. There, at one mean-value k-point, away from Γ, VASP relaxed 19 defect structures with PBEsol, and then, with r²SCAN+rVV10, the best at each charge that the defect held. A relaxation stops, often at its first step in the second functional, once it is predicted to gain under 4 meV more in the first or 8 meV in the second, and that gain is counted. One that runs out of steps may have up to 50 meV left. The size correction (after Kumagai and Oba) uses a static permittivity of 14.7 to 15.3 by axis. Across a direct gap of only 0.37 eV that permittivity may be too large, and so the correction too small.", "As the Fermi level rises through the gap, the defect's charge goes from +1 to 0. (+1/0) is shallow: no deeper state of its electron was found, and a hydrogen-like model with a calculated band mass of 0.058 free-electron masses binds it by under 0.01 eV. No negative state was found to be stable in the gap (though the crossing (+1/−1) lies only 0.10 eV inside the conduction band).", "Counting from the valence-band top, the study from r²SCAN+rVV10's energies, in HSE06's gap of 0.7 eV, has (+1/0) shallow, under 0.01 eV from the conduction-band bottom by a hydrogen-like model.", "At a charge of +1, its 2 nearest Ga (at first 2.47 Å away) move about 0.5 Å outwards, and its 2 nearest In (at first 2.61 Å away) move about 0.5 Å inwards.", "With so narrow a gap in r²SCAN the bands are far from parabolic, so the band mass is rough, and so is a shallow level's depth.", "The remaining notes are on the crystal's structure and ground state.", "Another structure of this formula, one from Alexandria in space group I-42d, lies 15 meV per atom below the crystal.", "In r²SCAN+rVV10, a gap as narrow as this crystal's is often half the real one, or less."]}, "run_times": {"this_property": ["Our DFT code, r²SCAN DFPT permittivity and Born charges with their ground state (4 atoms, 392 k-points, further k-points of its own for the field's response): 67 s on 4 vCPUs (AMD EPYC).", "Our DFT code, RPA@r²SCAN dielectric matrix at one q-point with its ground state (4 atoms, 4 k-points, 905 empty bands, 150 eV screening cutoff): 5 s on 16 vCPUs (AMD EPYC).", "Our DFT code, DD-RSH-CAM single point (4 atoms, 245 k-points): 20 s on 16 vCPUs (AMD EPYC).", "Our DFT code, DD-RSH-CAM's screened stand-in single point with band energies (4 atoms, 245 k-points, bands at 1 k-point): 24 s on 16 vCPUs (AMD EPYC).", "Our DFT code, r²SCAN single point, 2 runs (4 atoms): 5 s (96 k-points) and 10 s (392 k-points) on 4 vCPUs (AMD EPYC).", "Our DFT code, r²SCAN single point with band energies, 4 runs (4 atoms): from 6 s (216 k-points, bands at 3 k-points) to 14 s (216 k-points, bands at 138 k-points) on 4 vCPUs (AMD EPYC), summing to 34 s.", "Our DFT code, HSE06 single point with band energies (4 atoms, 245 k-points, bands at 1 k-point): 33 s on 16 vCPUs (AMD EPYC).", "Our DFT code, r²SCAN DFPT Γ-point phonons, permittivity and Born charges with their ground state (4 atoms, 392 k-points, further k-points of its own for the field's response): 38 s on 16 vCPUs (AMD EPYC).", "pydefect, finite-size charge corrections, 25 runs: 2 to 4 s each on 4 vCPUs (AMD EPYC), summing to 58 s.", "Its runs, timed or not, include those on the perfect crystal, and the semilocal search for the defect's structures."]}}